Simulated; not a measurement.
{"material": "amorphous B₅₈Si₃₂P₁₀ oxide", "family": "silicate glasses and oxynitrides", "design": {"base": "B", "second": "Si", "second_percent": 32, "third": "P", "third_percent": 10, "fourth": null, "fourth_percent": 0, "nitrogen": 0}, "nominal_atomic_percent": {"B": 21.01, "O": 63.77, "P": 3.62, "Si": 11.59}, "method": "One cell of this glass, which learned potentials quenched from the melt and DFT then relaxed. One cell's values scatter about the glass's. Springs kept the hot anions from pairing. So fast a quench leaves more disorder than a real glass has, and the composition may really crystallise or unmix. VASP then calculated the cells in r²SCAN+rVV10 at one k-point, without spin. A cell counts as relaxed if no force is over 0.15 eV/Å. A learned potential proposes how the ions follow a strain or a field, and directions in which it slides are pinned. That can leave one cell's modulus a fifth too high. The moduli are Voigt's averages, an upper bound. Neighbours are counted within 1.32 times the cation's usual distance to its three nearest anions, and their means are over the cations. The mean bond length averages each kind of bond's median. The formation energy is from the elements' crystals and molecules, whose runs had their own cutoff and k-meshes, with no correction. The electrons' responses are plain r²SCAN's. The spectrum is of independent electrons on a finer mesh, with the empty bands raised by HSE06's shift. Tauc's line is fitted where α is 30,000 to 200,000 per cm, and no gap is given where it ends well below the cells' lowest transitions. The index is at 633 nm, from ε∞ in a finite field, with that spectrum's dispersion.", "check_against_measurements": {"summary": "Against measurements on dense films and bulk glasses of oxides and oxynitrides, this method's mean error, and its root-mean-square error in a change, were: density 1% low and 5% (45 cases); Young's modulus 18% low and 21% (29 cases); index 1% high and 3% (34 cases); dielectric constant κ 3% low and 37% (76 cases); Tauc gap 13% low and 23% (31 cases, and 1 with no value). Over amorphous materials of all sorts, they were 1% high and 2% for 50 bond lengths, and 1% high and 13% for 53 coordination numbers. No formation energy or thermal conductivity was compared.", "properties": {"density": {"bar": "met", "least_change_taken_as_resolved": "12%"}, "Young's modulus": {"bar": "missed, with an error in a change of 21% (23% among films), against a bar of 11% and 64% for predicting no change", "least_change_taken_as_resolved": "26%"}, "refractive index": {"bar": "missed, with an error in a change of 4.1% among films, against a bar of 3.5% and 19% for predicting no change", "least_change_taken_as_resolved": "7%"}, "dielectric constant κ": {"bar": "missed, with an error in a change of 37% (45% among films), against a bar of 15% and 90% for predicting no change", "least_change_taken_as_resolved": "57%"}, "Tauc gap": {"bar": "missed, with an error in a change of 23%, against a bar of 9% and 39% for predicting no change", "least_change_taken_as_resolved": "26%"}, "mean bond length": {"bar": "missed, with an error in a change of 2.7% among films, against a bar of 2% and 22% for predicting no change", "least_change_taken_as_resolved": "4%"}, "mean coordination number": {"bar": "missed, with an error in a change of 13% (15% among films), against a bar of 10% and 69% for predicting no change", "least_change_taken_as_resolved": "17%"}}}, "atoms_in_the_cell": {"B": 22, "O": 65, "P": 4, "Si": 11}, "density_g_per_cm3": 2.146, "youngs_modulus_gpa": 42.186, "mean_coordination": 3.486, "mean_bond_length_angstrom": 1.475, "formation_energy_ev_per_atom": -2.646, "bulk_modulus_gpa": 28.945, "shear_modulus_gpa": 16.779, "failures": [], "structure_from_the_learned_potential": {"cubic_cell_side_angstrom": 10.949, "positions_angstrom": {"B": [[0.376, 8.339, 5.55], [4.487, 4.101, 7.755], [6.138, 5.506, 8.614], [5.327, 7.568, 9.819], [3.063, 9.265, 2.102], [9.245, 2.856, 2.278], [4.606, 7.333, 1.279], [10.27, 7.742, 10.214], [5.499, 3.63, 4.906], [2.835, 5.822, 7.79], [0.642, 1.724, 6.37], [7.725, 0.49, 6.905], [9.979, 4.499, 3.921], [2.352, 6.82, 4.6], [4.017, 2.063, 9.055], [9.824, 10.035, 0.271], [0.825, 8.303, 2.214], [7.602, 2.858, 5.978], [4.79, 1.32, 4.904], [7.325, 1.985, 0.926], [4.948, 1.986, 0.466], [9.036, 7.779, 6.636]], "O": [[8.996, 10.426, 9.965], [0.266, 9.737, 5.41], [9.347, 3.334, 3.566], [4.204, 1.055, 1.154], [8.101, 8.36, 3.34], [4.842, 4.566, 4.176], [1.497, 4.455, 1.608], [4.77, 2.572, 5.411], [8.174, 2.088, 1.97], [1.891, 5.168, 8.54], [10.584, 8.469, 2.852], [10.788, 1.204, 5.309], [5.438, 7.232, 0.246], [1.662, 0.989, 6.845], [6.27, 6.717, 4.226], [5.825, 4.3, 8.057], [4.579, 0.226, 5.679], [10.601, 8.865, 10.835], [1.713, 9.324, 2.242], [10.314, 7.686, 6.163], [1.065, 0.264, 9.264], [3.695, 6.98, 4.662], [3.558, 0.803, 8.864], [6.168, 10.58, 1.944], [0.228, 7.026, 9.502], [3.709, 8.368, 1.363], [9.058, 10.664, 6.38], [10.737, 0.158, 0.613], [4.59, 6.349, 2.245], [6.824, 3.73, 5.238], [10.397, 5.372, 2.953], [8.897, 9.829, 1.325], [4.988, 1.257, 3.528], [7.939, 7.683, 5.888], [1.864, 5.724, 3.93], [6.728, 8.162, 9.385], [6.18, 9.32, 4.775], [4.299, 8.47, 9.435], [8.878, 7.875, 8.01], [10.159, 3.128, 1.324], [8.922, 7.243, 10.307], [6.072, 2.463, 1.088], [5.186, 6.319, 9.058], [7.372, 1.519, 5.976], [3.8, 5.107, 7.137], [2.766, 7.159, 7.642], [4.627, 2.467, 10.202], [1.265, 2.331, 10.934], [1.166, 7.052, 1.766], [0.331, 2.95, 6.82], [6.75, 10.458, 7.077], [4.743, 8.784, 6.855], [0.055, 4.584, 10.321], [10.304, 5.122, 7.834], [3.845, 2.954, 8.053], [10.235, 4.795, 5.22], [3.725, 10.263, 2.801], [1.524, 7.79, 5.115], [2.489, 9.637, 7.8], [8.091, 1.072, 8.216], [9.445, 10.619, 3.866], [7.631, 1.524, 10.587], [8.63, 3.379, 6.725], [9.953, 1.775, 9.672], [7.505, 5.871, 8.71]], "P": [[4.9, 0.233, 2.346], [8.656, 0.913, 9.6], [10.073, 10.777, 5.264], [7.941, 7.316, 9.119]], "Si": [[10.076, 4.051, 6.65], [9.228, 9.335, 2.782], [0.995, 5.664, 2.57], [3.619, 8.49, 7.98], [0.536, 3.655, 0.583], [0.389, 5.487, 9.033], [0.355, 1.098, 10.415], [2.228, 0.211, 8.162], [5.557, 9.954, 6.129], [4.831, 6.137, 3.818], [7.104, 8.032, 4.539]]}}, "structure_relaxed_by_dft": {"cubic_cell_side_angstrom": 10.98, "positions_angstrom": {"B": [[0.379, 8.364, 5.576], [4.494, 4.113, 7.769], [6.153, 5.523, 8.622], [5.329, 7.579, 9.844], [3.073, 9.285, 2.113], [9.27, 2.87, 2.275], [4.619, 7.334, 1.287], [10.292, 7.756, 10.245], [5.53, 3.645, 4.924], [2.847, 5.842, 7.787], [0.637, 1.717, 6.394], [7.76, 0.483, 6.933], [10.015, 4.505, 3.937], [2.359, 6.856, 4.608], [4.018, 2.065, 9.08], [9.862, 10.057, 0.27], [0.811, 8.34, 2.21], [7.638, 2.86, 5.998], [4.808, 1.326, 4.93], [7.355, 1.965, 0.922], [4.96, 1.986, 0.471], [9.071, 7.806, 6.66]], "O": [[9.049, 10.44, 9.977], [0.246, 9.759, 5.41], [9.385, 3.341, 3.567], [4.215, 1.067, 1.185], [8.115, 8.409, 3.347], [4.871, 4.593, 4.211], [1.482, 4.475, 1.618], [4.798, 2.585, 5.427], [8.207, 2.086, 1.963], [1.899, 5.203, 8.547], [10.603, 8.523, 2.851], [10.792, 1.196, 5.348], [5.438, 7.24, 0.239], [1.669, 0.982, 6.848], [6.283, 6.761, 4.247], [5.839, 4.313, 8.063], [4.602, 0.235, 5.712], [10.626, 8.869, 10.888], [1.72, 9.35, 2.246], [10.359, 7.717, 6.217], [1.068, 0.305, 9.266], [3.707, 7.003, 4.669], [3.575, 0.801, 8.856], [6.18, 10.626, 1.957], [0.211, 7.04, 9.521], [3.719, 8.361, 1.409], [9.081, 10.668, 6.397], [10.791, 0.145, 0.603], [4.629, 6.35, 2.257], [6.86, 3.726, 5.243], [10.422, 5.401, 2.981], [8.925, 9.887, 1.326], [5.002, 1.249, 3.553], [7.99, 7.709, 5.886], [1.869, 5.771, 3.92], [6.739, 8.179, 9.414], [6.21, 9.358, 4.81], [4.298, 8.481, 9.456], [8.876, 7.918, 8.032], [10.168, 3.166, 1.31], [8.936, 7.263, 10.319], [6.101, 2.451, 1.068], [5.197, 6.331, 9.076], [7.42, 1.516, 5.999], [3.81, 5.116, 7.135], [2.789, 7.181, 7.632], [4.604, 2.461, 10.243], [1.26, 2.339, 0.003], [1.133, 7.081, 1.763], [0.325, 2.942, 6.852], [6.771, 10.494, 7.112], [4.752, 8.829, 6.886], [0.08, 4.599, 10.34], [10.337, 5.129, 7.856], [3.847, 2.975, 8.09], [10.279, 4.785, 5.241], [3.744, 10.289, 2.805], [1.525, 7.814, 5.134], [2.483, 9.66, 7.831], [8.144, 1.058, 8.243], [9.459, 10.654, 3.887], [7.657, 1.468, 10.624], [8.655, 3.395, 6.752], [9.97, 1.773, 9.723], [7.522, 5.902, 8.716]], "P": [[4.912, 0.238, 2.368], [8.688, 0.895, 9.63], [10.09, 10.801, 5.28], [7.953, 7.344, 9.137]], "Si": [[10.108, 4.052, 6.676], [9.242, 9.383, 2.784], [0.985, 5.694, 2.571], [3.62, 8.518, 7.997], [0.53, 3.671, 0.585], [0.395, 5.502, 9.05], [0.36, 1.106, 10.444], [2.234, 0.212, 8.17], [5.577, 9.991, 6.161], [4.852, 6.16, 3.836], [7.132, 8.07, 4.556]]}}, "run_times": ["melt and quench on the learned potential PET-MAD-S 1.6 (with VASP's single points, to correct its pressure), 6 runs (97 to 102 atoms): 6,607 to 7,105 s each on 4 vCPUs (AMD EPYC).", "r²SCAN+rVV10 relaxation in VASP, 6 runs (97 to 102 atoms): 278 to 677 s each on 16 vCPUs (AMD EPYC, Intel Xeon).", "r²SCAN response to a field in VASP, 4 runs (97 to 99 atoms): 1,355 to 3,193 s each on 16 vCPUs (AMD EPYC).", "r²SCAN+rVV10 force constants in VASP, 4 runs (97 to 99 atoms): 450 to 1,608 s each on 16 vCPUs (AMD EPYC, Intel Xeon).", "r²SCAN+rVV10 elastic constants in VASP, 6 runs (97 to 102 atoms): 678 to 1,790 s each on 16 vCPUs (AMD EPYC, Intel Xeon).", "HSE06 levels in VASP, 4 runs (97 to 99 atoms): 92 to 203 s each on 16 vCPUs (AMD EPYC, Intel Xeon).", "r²SCAN optical spectrum in VASP, 4 runs (97 to 99 atoms): 551 to 809 s each on 16 vCPUs (AMD EPYC).", "r²SCAN response to a field in VASP (again, by damped steps, as the Born charges had missed their sum rule), 2 runs (97 to 99 atoms): 1,861 to 2,899 s each on 16 vCPUs (AMD EPYC)."]}